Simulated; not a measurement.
{"formula": "CaYMn2O6", "space_group": "Pmn2_1", "property": "relaxed structure and formation energy", "method": {"name": "r²SCAN+U (U = 1.7 eV on Mn)", "program": "dft", "known_error": "On oxides and halides with a U in our tests, it missed measured formation enthalpies by 0.03 eV per atom and volumes by 1% on average. Its competing phases and elements may have used any of our builds. Put on one zero, their energies agreed within 0.13 meV per atom in nine of ten, but about one magnetic run in fifty ended in another state."}, "notes": ["A learned potential took the relaxation's first steps, and DFT finished it. No distortion of lower symmetry was looked for, except any that an order of spins or orbitals brings, so the crystal may be unstable against one.", "The hull is built from a list of measured and predicted phases of these elements, in the same method. Most of those were relaxed by a learned potential and then loosely by DFT, which in a few left the potential's cell as it was.", "The energies of the metals with a U, and of O₂, F₂ and Cl₂, each have a shift that is fitted to measured formation enthalpies.", "The states at the Fermi level are averaged over about 0.1 eV.", "A label such as O1 counts that element's sites, in the structure's order.", "The formation energy is relative to fcc Ca, hcp Y (ferromagnetic in r²SCAN, unlike the real metal; the moments lower that metal by about 40 meV per Y atom), Mn's fitted energy and O₂'s fitted energy.", "The relaxed crystal is itself among the listed phases, one from the Materials Project.", "r²SCAN+U can choose the wrong magnetic order, or give one to a crystal that really has none."], "caution": "Some of these results are doubtful; see the notes after them.", "values": {"formation_energy_eV_per_atom": -2.809, "energy_above_hull_meV_per_atom": 0, "band_gap_eV": 0.0, "states_at_fermi_level_per_eV_per_atom": 0.15, "unenhanced_sommerfeld_coefficient_mJ_per_K2_per_mol_of_atoms": 0.34, "density_g_per_cm3": 5.15, "volume_Å3_per_atom": 10.8, "magnetic_order": "ferromagnetic", "kind_of_order_is_decided_in_this_method": true, "net_moment_μB_per_formula_unit": 7.0, "dimensions_of_bonding": 3, "is_polar": true, "nearest_neighbours_Å": {"Mn–O": 1.93, "Y–O": 2.26, "Ca–O": 2.31}, "neighbours": {"Ca": "8 O at 2.31 to 2.62 Å [1 more O at 3.04 Å]", "Y": "8 O at 2.26 to 2.63 Å [1 more O at 3.10 Å]", "Mn": "6 O at 1.93 to 1.98 Å [MnO₆ octahedron]", "O1 and O2": "2 Mn at 1.93 to 1.94 Å (149 to 152° apart), 1 Y at 2.26 to 2.30 Å and 1 Ca at 2.31 to 2.39 Å", "O3": "2 Mn at 1.95 and 1.96 Å (149° apart), 1 Y at 2.30 Å and 2 Ca at 2.55 and 2.62 Å", "O4": "2 Mn at 1.96 and 1.98 Å (154° apart), 1 Ca at 2.35 Å and 2 Y at 2.46 and 2.63 Å"}, "shortest_distances_of_other_pairs_Å": {"Y–Mn": 3.06, "Ca–Mn": 3.07, "Ca–Y": 3.66, "Mn–Mn": 3.74}, "lowest_mixture_of_other_formulas": [{"formula": "CaY2Mn3O9", "space_group": "Pnma", "share_of_atoms": 0.5, "formation_energy_eV_per_atom": -2.889, "structure_is_by_analogy": true}, {"formula": "Ca2YMn3O9", "space_group": "Pnma", "share_of_atoms": 0.5, "formation_energy_eV_per_atom": -2.729, "structure_is_from": "the Materials Project"}], "energy_above_that_mixture_meV_per_atom": 0}, "structure": {"cell": {"a": 7.483, "b": 5.461, "c": 5.286}, "sites": [["Ca", "2a", 0, 0.1992, 0], ["Y", "2a", 0, 0.6886, 0.4742], ["Mn", "4b", 0.25, 0.2461, 0.4887], ["O", "2a", 0, 0.2774, 0.5703], ["O", "2a", 0, 0.7731, 0.8934], ["O", "4b", 0.2022, 0.9498, 0.29], ["O", "4b", 0.2061, 0.4604, 0.1986]], "relaxed_in": "r²SCAN+U (U = 1.7 eV on Mn)", "before_relaxation": {"source": "a calculated one from the Materials Project", "space_group": "Pm", "cell": {"a": 5.379, "b": 7.469, "c": 5.618, "beta": 92.34}, "sites": [["Ca", "1a", 0, 0, 0], ["Ca", "1b", 0.4985, 0.5, 0.3874], ["Y", "1a", 0.4742, 0, 0.511], ["Y", "1b", 0.971, 0.5, 0.8747], ["Mn", "2c", 0.4864, 0.25, 0.9491], ["Mn", "2c", 0.9884, 0.25, 0.439], ["O", "1a", 0.5724, 0, 0.9171], ["O", "1a", 0.8825, 0, 0.4125], ["O", "1b", 0.0812, 0.5, 0.4781], ["O", "1b", 0.3896, 0.5, 0.9685], ["O", "2c", 0.19, 0.2028, 0.7342], ["O", "2c", 0.2815, 0.2009, 0.2583], ["O", "2c", 0.7072, 0.2946, 0.6394], ["O", "2c", 0.7987, 0.3006, 0.1408]]}}, "notes_on_the_results": {"notes": ["The crystal's relaxation began in space group Pm with 20 atoms in the primitive cell, and ended within 0.03 Å of the higher symmetry of space group Pmn2_1.", "Through its 8 O, Ca shares faces with 2 Mn, edges with 4 Y and 4 Mn, and corners with 4 Ca, 2 Y and 2 Mn. Through its 8 O, Y shares faces with 2 Mn, edges with 4 Ca and 4 Mn, and corners with 2 Ca, 4 Y and 2 Mn. Through its 6 O, Mn shares faces with 1 Ca and 1 Y, edges with 2 Ca and 2 Y, and corners with 1 Ca, 1 Y and 6 Mn (Mn–O–Mn 149 to 154°).", "Another structure of this formula, one built by analogy with a form of CaNdMn₂O₆, in space group Pmc2_1, lies 1 meV per atom below the crystal, which counts as a tie, and has nearly the same volume.", "Occupations of the d shells' natural orbitals, out of 1 for each spin, with U = 1.7 eV on Mn: Mn, majority 1.00, 0.99 × 2, 0.67, 0.61 and minority 0.24, 0.23, 0.10 × 2, 0.09.", "The electrons with a U may settle in several states, and this is the lowest that a search found in this cell.", "Its electrons could fill whole bands, but these overlap the next by at least 1.58 eV.", "The crystal comes out as a metal with its U, which suits insulators: a U favours moments, and an order of charges or orbitals that would open a gap can be missed."]}, "run_times": {"relaxation_and_ground_state": ["The learned potential PET-OMat, first guess at the structure, which DFT may not use (20 atoms): 7 s on 4 vCPUs (Intel Xeon).", "r²SCAN+U single point, 14 runs (20 atoms, spin-polarised): from 16 s (24 k-points, light settings) to 42 s (54 k-points) on 4 vCPUs (AMD EPYC), summing to 6.9 min.", "r²SCAN+U single point, 24 runs (spin-polarised): from 19 s (20 atoms, 108 k-points, light settings) to 94 s (40 atoms, 75 k-points, light settings) on 16 vCPUs (AMD EPYC), summing to 18 min.", "r²SCAN+U search for the lowest filling of the orbitals, 3 runs (20 atoms, spin-polarised, light settings): from 28 s (18 k-points) to 60 s (12 k-points) on 4 vCPUs (AMD EPYC), summing to 2.0 min.", "r²SCAN+U relaxation, 7 runs (20 atoms, spin-polarised): from 96 s (200 k-points, 9 steps) to 3.2 min (200 k-points, 13 steps) on 16 vCPUs (AMD EPYC), summing to 16 min.", "r²SCAN+U single point with band energies, 2 runs (20 atoms, 420 k-points, spin-polarised): 50 s (bands at 14 k-points) and 83 s (bands at 205 k-points) on 16 vCPUs (AMD EPYC).", "Together these used 10 vCPU-hours."]}}